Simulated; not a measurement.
{"fragment": "SiI2", "formula": "SiI2", "face": "Mo₅Si₃(110)", "about": "Part of a network of reactions for the thermal atomic layer deposition of Mo5Si3 on itself. The slab was cut from the crystal at rev-vdW-DF2's lattice (a = 9.661, c = 4.905 Å), and is 6.8 Å thick, with its lowest 39% of atoms held and Si outermost. In rev-vdW-DF2 it had the lowest surface energy of 18 endings of 3 low-index faces that aren't polar, each in its smallest cell, at chemical potentials midway between those of the film's equilibria with its two neighbouring solids. In rev-vdW-DF2's tests of this slab with Cl, CO and an adatom, a finer k-mesh than the energies' moved an energy of adsorption by up to 0.01 eV (0.7%), a wider cell (where the site was the same) by 0.010 eV (0.5%), and more held layers by 0.11 eV (5.8%), where the percentages are of those energies' mean size.", "method": "Plane-wave PAW DFT. rev-vdW-DF2 made the structures and vibrations, from starts that learned potentials proposed, and r²SCAN+rVV10, optB88-vdW and RPBE are single points on those structures. optB88-vdW is close kin to rev-vdW-DF2, so their agreement shows little, and RPBE has no dispersion, so it binds large fragments too weakly. A star marks what is adsorbed. Each fragment is alone in its cell on a clean face, where a film that grows is crowded and rough. Energies are electronic, with no zero-point energy unless they say so. The slab is Mo30Si24, with its lowest 21 atoms held, in a cell of 1.01 nm² by 25 Å, with a dipole correction. Its k-mesh is 2×2 shifted for structures and 3×3 for energies, which are extrapolated from a Gaussian smearing of 0.2 eV. Each energy had a search for lower electronic states. rev-vdW-DF2's also tested for a magnet, and the other methods have spin only where it found one. Free molecules and solids were relaxed in rev-vdW-DF2 too, in cells and meshes of their own, and each method has one cutoff for them and the slab. Atoms count as bonded within 1.22 times the sum of their covalent radii plus 0.1 Å, and hollows of different stacking aren't told apart. Wavenumbers are with the slab held still, so by the reduced mass the stretch of a bond to one of its atoms is too low, by up to about half where that atom is much the lighter.", "search": "The learned potential PET-MAD relaxed 112 starts, which were made by docking it at random sites. It then tried 64 changes to the lowest. Another learned potential relaxed 144 more starts. DFT relaxed 2 of the proposed structures.", "known_errors": ["Against 9 binding energies of H, O and small molecules on Ru, Rh and Ir, derived from measurements, the mean absolute error was 0.33 eV (29% of the mean size) in rev-vdW-DF2, 0.49 (43%) in r²SCAN+rVV10, 0.33 (29%) in optB88-vdW and 0.29 (25%) in RPBE. In rev-vdW-DF2, all of them were too strong. RPBE's error is mostly that of NH₃ and two alkanes, which it binds too weakly or not at all. In rev-vdW-DF2, 7 differences between them of over 0.2 eV (0.61 on average) were 25% off, and 100% had the right sign. So rev-vdW-DF2 missed our pass mark (0.2 eV and 25%, with differences under 50% off and 85% right in sign). Trends between faces are barely tested. No measured case had a halogen, a precursor or a large ligand, or was on Mo or a compound.", "A random 75 early fragments were searched again, about three times as hard and from another seed. In rev-vdW-DF2 that found a state over 0.1 eV lower (3% of a mean formation energy) in 6 of them, by at most 0.8 eV. The larger ones among them had had about 50 to 65 starts on PET-MAD, where later ones have 112."], "first_starts_that_became_something_else_on_PET-MAD": {"SiI* + I*": 39, "2 I* + Si*": 18}, "adsorption_energy_eV": {"reaction": "SiI2(g) → SiI2*", "rev-vdW-DF2": -2.82, "r²SCAN+rVV10": -3.13, "optB88-vdW": -2.81, "RPBE": -1.84, "range": "1.29 eV, 49% of their mean size (0.32 eV without RPBE)", "signs": "agree"}, "formation_energy_eV": {"reaction": "2 HI(g) + SiH4(g) → SiI2* + 3 H2(g)", "rev-vdW-DF2": -2.91, "r²SCAN+rVV10": -2.94, "optB88-vdW": -2.94, "RPBE": -1.86, "range": "1.08 eV, 41% of their mean size (0.03 eV without RPBE)", "signs": "agree"}, "desorption": {"about": "Whole, by detailed balance with an ideal gas, assuming that every collision sticks with no barrier, on 15 sites a nm². It may react sooner. The adsorbate's atoms vibrate harmonically on a rigid slab, with imaginary modes and those under 50 cm⁻¹ raised to that, which understates the entropy of what is loosely bound.", "°C": [200, 300, 400], "rev-vdW-DF2_zero_point_change_on_adsorbing_eV": 0.04, "free_energy_of_adsorption_at_10_Pa_eV": {"rev-vdW-DF2": [-1.44, -1.17, -0.9], "r²SCAN+rVV10": [-1.75, -1.48, -1.21], "optB88-vdW": [-1.44, -1.16, -0.9], "RPBE": [-0.46, -0.19, 0.08]}, "log10_rate_constant_per_s": {"rev-vdW-DF2": [-11.7, -6.7, -3.1], "r²SCAN+rVV10": [-14.9, -9.4, -5.4], "optB88-vdW": [-11.6, -6.6, -3.1], "RPBE": [-1.2, 2.0, 4.2], "range": [13.7, 11.4, 9.6], "range_without_RPBE": [3.3, 2.8, 2.3]}}, "in_rev-vdW-DF2": {"bonded": "Si to 2 Mo", "bonds_to_the_slab_Å": {"Si2–Mo(s)": [2.5, 2.5]}, "own_bonds_Å": {"I1–Si2": 2.51, "Si2–I3": 2.51}, "bader_charge_e": -0.28, "bader_charges_e": {"I1": -0.46, "Si2": 0.64, "I3": -0.46}, "work_function_eV": {"clean": 4.92, "with_it": 5.33}, "d_band_centre_of_the_bonded_atoms_when_clean_eV": -0.32, "largest_move_of_a_slab_atom_Å": 0.14, "wavenumbers_cm-1": "19 25 29 58 62 116 211 319 391", "poses_and_their_eV_above_it_on_the_structures_mesh": [["Si to 2 Mo", 0.0], ["Si to 2 Si; I to 1 Mo", 0.45]], "structure_Å": "I1 0.00 0.00 2.72; Si2 -1.46 1.35 1.18; I3 -2.92 2.70 2.72; Mo(s) -0.51 2.38 -0.88; Mo(s) -2.43 0.32 -0.88"}, "run_times": ["a search for a fragment's poses with the learned potential PET-MAD (57 atoms): 414 s on 16 vCPUs (Intel Xeon).", "relaxations with a learned potential, and not DFT (57 atoms): 16 s on one shared H100.", "rev-vdW-DF2 relaxation of a slab, 3 runs (54 to 57 atoms): 20 to 98 s each on 16 vCPUs (AMD EPYC, Intel Xeon).", "rev-vdW-DF2 single point on a slab, with a search for lower electronic states, 3 runs (54 to 57 atoms): 17 to 343 s each on 16 vCPUs (AMD EPYC, Intel Xeon).", "r²SCAN+rVV10 single point on a slab, with a search for lower electronic states, 2 runs (54 to 57 atoms): 51 to 77 s each on 16 vCPUs (AMD EPYC).", "optB88-vdW single point on a slab, with a search for lower electronic states, 2 runs (54 to 57 atoms): 32 to 41 s each on 16 vCPUs (Intel Xeon).", "RPBE single point on a slab, with a search for lower electronic states, 2 runs (54 to 57 atoms): 41 to 44 s each on 16 vCPUs (Intel Xeon).", "rev-vdW-DF2 force constants of an adsorbate by finite differences in the DFT code (57 atoms): 233 s on 16 vCPUs (Intel Xeon)."]}